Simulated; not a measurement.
{"material": "amorphous Si₇₆B₂₄ oxynitride with 5% N", "nominal_atomic_percent": {"B": 8.47, "N": 3.24, "O": 61.48, "Si": 26.82}, "how_its_cells_were_made": "The learned potential PET-MAD-S 1.6 cooled 6 melts of about 102 atoms (starting temperature 4400 to 4500 K) at 120 K/ps, with its pressure corrected to DFT's, to 45% of their starting temperature, and then to 300 K in a few ps. VASP, in r²SCAN+rVV10 without spin, then relaxed each glass's atoms and volume at 0 K. Springs kept the hot anions from pairing. So fast a quench leaves more disorder than a real glass has, and the composition may really crystallise or unmix.", "cell": "Number 2 of 6. One cell's values scatter about the glass's.", "atoms_in_the_cell": {"B": 8, "N": 4, "O": 60, "Si": 27}, "structure": {"method": "A learned potential's quench, last relaxed in r²SCAN+rVV10 by our DFT code.", "cubic_cell_side_angstrom": 11.19, "positions_angstrom": {"B": [[6.51, 2.36, 7.93], [7.3, 6.72, 7.1], [0.98, 10.63, 2.16], [10.62, 4.35, 7.22], [5.56, 5.66, 2.79], [1.56, 1.23, 3.37], [6.47, 2.22, 0.83], [6.57, 4.84, 0.97]], "N": [[2.48, 4.78, 2.2], [5.26, 5.34, 1.44], [4.88, 6.32, 3.88], [4.41, 9.03, 3.12]], "O": [[3.41, 3.43, 0.45], [9.66, 2.06, 1.57], [2.39, 2.06, 2.67], [5.54, 4.23, 5.59], [2.95, 3.48, 7.96], [10.21, 2.44, 10.18], [9.96, 8.96, 10.55], [8.28, 4.41, 9.95], [1.07, 7.67, 10.12], [3.2, 7.66, 5.51], [2.4, 7.27, 3.18], [5.47, 1.85, 0.01], [0.83, 2.92, 0.8], [0.57, 4.57, 7.96], [9.79, 6.47, 10.47], [7.13, 1.39, 8.65], [5.58, 8.77, 5.47], [8.11, 5.96, 7.86], [5.47, 2.04, 7.11], [1.28, 1.77, 9.01], [10.26, 0.8, 7.98], [7.12, 1.28, 1.56], [0.91, 6.76, 1.26], [2.77, 6.21, 7.78], [10.35, 9.64, 6.72], [8.71, 0.61, 3.51], [10.46, 4.75, 5.92], [6.87, 3.52, 0.89], [5.96, 10.38, 7.47], [6.74, 5.11, 3.37], [1.6, 8.61, 7.35], [9.92, 4.45, 0.79], [1.83, 4.99, 5.78], [2.29, 10.36, 2.43], [3.76, 1.11, 9.52], [5.96, 10.74, 10.02], [7.03, 6.37, 5.8], [8.44, 0.16, 6.05], [9.03, 10.8, 0.98], [11.09, 0.06, 10.42], [2.86, 1.03, 7.05], [0.11, 7.22, 5.79], [9.56, 3.73, 7.8], [3.95, 10.76, 5.16], [0.34, 5.67, 3.67], [1.77, 1.02, 4.69], [4.16, 2.13, 4.93], [4.21, 8.42, 7.76], [8.33, 10.32, 8.48], [10.5, 7.61, 8.27], [0.51, 0.57, 2.74], [3.07, 6.08, 11.04], [6.78, 7.86, 7.63], [4.19, 10.79, 0.72], [6.91, 2.04, 4.94], [0.25, 9.81, 1.36], [7.56, 5.78, 0.74], [2.98, 8.5, 0.69], [6.91, 3.64, 7.92], [6.44, 10.81, 4.18]], "Si": [[8.64, 0.88, 1.92], [10.44, 2.96, 0.51], [3.66, 5.0, 0.92], [6.85, 10.98, 8.69], [0.04, 8.3, 7.01], [3.19, 0.95, 5.48], [8.89, 5.32, 11.11], [0.42, 5.7, 5.28], [2.78, 1.87, 8.42], [4.78, 0.49, 10.66], [10.35, 10.23, 0.24], [5.12, 9.93, 4.41], [3.76, 7.58, 3.97], [2.92, 7.7, 7.09], [5.61, 8.86, 7.09], [5.54, 2.63, 5.59], [2.02, 7.29, 0.18], [10.99, 1.27, 9.35], [2.2, 3.21, 1.56], [7.63, 0.6, 4.7], [9.36, 10.82, 7.29], [2.1, 4.77, 7.4], [1.48, 6.07, 2.62], [3.54, 9.64, 1.7], [6.1, 5.53, 4.82], [10.65, 7.67, 9.88], [8.24, 4.43, 8.37]]}}, "density": {"method": "The volume that VASP's r²SCAN+rVV10 gave after the learned potential's quench.", "known_error": "It was 4% from the measured density (root mean square) in 45 oxide glasses and dense films.", "g_per_cm3": 2.21}, "thermal_conductivity": {"method": "Calculated by the harmonic theory of Allen and Feldman, in r²SCAN+rVV10 without spin, by our plane-wave PAW DFT code. That relaxed the cell's atoms again at its volume, to 0.003 eV/Å, and found its force constants by perturbation theory, at 500 eV and Γ. They were interpolated to 4×4×4 wavevectors, with the long-ranged forces of the Born charges. A mode's diffusivity sums its couplings to the others by the heat flux, and we gave that sum's delta function a Gaussian's standard deviation of 1.7 meV, which is four spacings of the lower half of the modes. The modes have Bose–Einstein statistics, and the structure is frozen at every temperature. Anharmonicity, the long free paths of sound waves, any electrons' heat and a film's interfaces are left out.", "known_error": "It usually reads low, and it failed its check on films. For about 55 bulk oxide glasses at room temperature, it gave a median 0.8 of the measured value, and 0.65 to 1.1 for eight in ten. About a quarter of those were measured as diffusivities, which we multiplied by our own heat capacities. For 19 oxide and nitride films the median was 0.8 too, but that range was 0.5 to 1.6, and it predicted the changes between one laboratory's films no better than assuming none. In–Zn and In–Ga–Zn oxides read 0.45 to 0.75, and no oxide of Hf or Zr could be checked. Other temperatures are nearly unchecked, and the cold values can be much lower still, as Si₃N₄'s was at 100 K.", "at_300_k_w_per_m_k": 0.844, "along_x_y_and_z_at_300_k_w_per_m_k": [0.88, 0.836, 0.817], "by_temperature_w_per_m_k": {"100 K": 0.398, "150 K": 0.565, "200 K": 0.686, "250 K": 0.776, "300 K": 0.844, "400 K": 0.94, "500 K": 1.0, "600 K": 1.04}}, "dielectric_response": {"method": "Perturbation theory in r²SCAN+rVV10 by our DFT code, on a shifted 2×2×2 mesh, with the ions' part from the harmonic modes at Γ. One soft mode can dominate that part in a cell.", "known_error": "These weren't themselves checked against measurements. In 356 oxide cells both constants were a median 2% above those of a method in VASP, whose static constant erred by about 25% against measured oxides. That one was 1.6 to 1.8 times too high for five of nine films with much La or Zr, and only 0.4 to 0.6 of the four highest measured constants, those of Nb₂O₅, SrTa₂O₆, LaLuO₃ and a bismuth borate.", "electronic_dielectric_constant": 2.22, "static_dielectric_constant": 3.89, "mean_born_charges_e": {"B": 2.12, "N": -1.87, "O": -1.61, "Si": 3.23}}, "run_times": ["r²SCAN+rVV10 relaxation, perturbation theory with a field and Allen–Feldman sums in our DFT code (99 atoms): 382 s on 16 vCPUs (AMD EPYC)."]}